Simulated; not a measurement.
{"formula": "Ca2CuAlO5", "space_group": "Ima2", "property": "lattice thermal conductivity", "of": {"temperature_K": 300}, "method": {"name": "the phonons' Boltzmann equation with three-phonon, four-phonon and isotope scattering but none by electrons or spins, and wave-like tunnelling between branches, on forces from r²SCAN", "program": "The DFT code, phono3py 4.13 and FourPhonon 1.3, with our own scripts for the force constants", "known_error": "In our test of r²SCAN near 300 K on 44 crystals that are bonded in three dimensions, it lay typically 13% above single crystals' measured values and 50% above polycrystals', and one in ten was off by a factor of 2. None of those was a metal or a magnet, or held hydrogen."}, "notes": ["The crystal is taken as perfectly ordered, and any mixing of its elements on one kind of site, as in a solid solution, would usually lower the conductivity, and greatly if their masses differ widely.", "The conductivity is a mean over directions, for the perfect lattice as it is at 0 K, whether or not that survives to this temperature.", "The force constants were fitted to the forces in 78 randomly displaced supercells, without the long-range forces of Born charges, which need a gap.", "The forces are those of the antiferromagnetic state that was calculated, at 0 K. Heat that the spins carry is left out, and so is their scattering of phonons. That scattering would lower the lattice's part, above all where the spins are disordered.", "In r²SCAN the crystal has no gap, or one of under 0.1 eV. Heat that electrons carry, which is most of a good metal's, is left out, and so is their scattering of phonons. In our test, InAs, InSb and black phosphorus, whose calculated gaps are under 0.1 eV, came within 13% of their measured conductivities. Cu, TiC and θ-TaN came within 15% of the lattice's part in published calculations that have that scattering, but W was 4 times as high. Al was about 2 to 3.5 times as high as published even without it. TiN, HfN, TaC and NbC, which were checked for their high values, were 4 to 9 times as high as published lattice parts.", "The strongest bonds set the cubic forces' share, which says little of a loosely held atom.", "The carriers' medians are weighted by the heat that each mode carries, and that of the free path needn't be the product of the other two. These medians follow whichever modes still carry the heat, so more scattering can raise them.", "Branches are counted from the lowest at each wavevector.", "The phonons' mesh has 378 wavevectors, and a listed mode's share of the heat is that of all its equivalent wavevectors together. The modes nearest Γ also stand for the longer waves that the mesh misses, so their shares, and those of the lowest frequencies, depend on the mesh.", "Tunnelling between branches is in the conductivity, and is left out of the shares of the heat and of the medians.", "An element's sites are numbered in the order in which the structure lists them.", "The heat capacity and the diffusivity too are the vibrations' alone.", "The supercells' electrons are smeared by 0.2 eV, which weakens any anomaly that comes from the Fermi surface.", "Wavevectors q are in the reciprocal axes of the conventional cell. After ≡ comes the shortest equivalent one.", "The remaining notes are on the crystal's structure and ground state.", "Without a U, r²SCAN can turn an insulating oxide or halide with moments into a metal.", "r²SCAN can give a metal moments that are too large, or that the real one lacks, and can choose the wrong order."], "values": {"conductivity_W_per_m_K": 4.3, "conductivity_by_axis_W_per_m_K": {"a": 3.4, "b": 4.7, "c": 4.9}, "isotopically_pure_conductivity_W_per_m_K": 4.3, "conductivity_in_100_nm_grains_W_per_m_K": 3.4, "conductivity_by_axis_within_one_100_nm_grain_W_per_m_K": {"a": 2.6, "b": 3.6, "c": 3.9}, "frequency_below_which_heat_is_carried_in_100_nm_grains_cm-1": {"50%": 92, "90%": 388}, "percent_of_heat_by_the_lowest_three_branches_in_100_nm_grains": 66, "lattice_thermal_diffusivity_mm2_per_s": 1.6, "isochoric_heat_capacity_MJ_per_m3_K": 2.75, "heat_carriers": {"median_free_path_nm": 23, "median_speed_km_per_s": 3.9, "median_lifetime_ps": 5.3, "percent_of_heat_capacity_that_carries_half_the_heat": 0.58}, "frequency_below_which_heat_is_carried_cm-1": {"50%": 77, "90%": 300}, "percent_of_heat_by_frequency_cm-1": {"0 to 50": 24, "50 to 100": 41, "100 to 150": 13, "150 to 200": 5, "200 to 250": 5, "250 to 300": 3, "300 to 350": 2, "350 to 400": 1, "400 to 450": 1, "450 to 500": 2, "over 500": 4}, "percent_of_heat_by_branch": {"1": 22, "2": 26, "3": 27, "4": 2, "5": 2, "6": 1, "7 to 54": 21}, "modes_that_carry_the_most_heat": [{"branch": 3, "at": "q = (0, 1/7, 0)", "equivalent_wavevectors": 2, "frequency_cm-1": 66, "speed_km_per_s": 7.5, "lifetime_ps": 14, "percent_of_heat": 4.8}, {"branch": 3, "at": "q = (0, 0, 1/9)", "equivalent_wavevectors": 2, "frequency_cm-1": 53, "speed_km_per_s": 7.4, "lifetime_ps": 15, "percent_of_heat": 3.6}, {"branch": 2, "at": "q = (1/3, 1/7, 1/9)", "equivalent_wavevectors": 8, "frequency_cm-1": 58, "speed_km_per_s": 4.1, "lifetime_ps": 11, "percent_of_heat": 3.1}, {"branch": 3, "at": "q = (0, 1/7, 1/9)", "equivalent_wavevectors": 4, "frequency_cm-1": 84, "speed_km_per_s": 7.3, "lifetime_ps": 6.1, "percent_of_heat": 3.0}, {"branch": 1, "at": "q = (0, 1/7, 1/9)", "equivalent_wavevectors": 4, "frequency_cm-1": 47, "speed_km_per_s": 4.2, "lifetime_ps": 19, "percent_of_heat": 3.0}, {"branch": 3, "at": "q = (1/3, 0, 1/9)", "equivalent_wavevectors": 4, "frequency_cm-1": 77, "speed_km_per_s": 6.8, "lifetime_ps": 6.4, "percent_of_heat": 2.6}, {"branch": 3, "at": "q = (1/3, 1/7, 0)", "equivalent_wavevectors": 4, "frequency_cm-1": 90, "speed_km_per_s": 7.3, "lifetime_ps": 5.3, "percent_of_heat": 2.6}, {"branch": 1, "at": "q = (1/3, 0, 0)", "equivalent_wavevectors": 2, "frequency_cm-1": 33, "speed_km_per_s": 4.1, "lifetime_ps": 27, "percent_of_heat": 2.5}], "heat_capacity_weighted_anharmonic_linewidth_percent_of_frequency": 2.6, "cubic_forces_at_classical_thermal_displacements_percent_of_harmonic": 17, "four_phonon_percent_of_heat_carrying_phonons_scattering": 7, "tunnelling_percent_of_conductivity": 15}, "structure": {"cell": {"a": 14.141, "b": 5.62, "c": 5.269}, "sites": [["Ca", "8c", 0.1068, 0.034, 0], ["Cu", "4a", 0, 0, 0.4895], ["Al", "4b", 0.25, 0.5813, 0.0393], ["O", "4b", 0.25, 0.6431, 0.3729], ["O", "8c", 0.0156, 0.7456, 0.2426], ["O", "8c", 0.1451, 0.0692, 0.4675]], "relaxed_in": "r²SCAN", "starting_structure": "a calculated one from the Alexandria database"}, "ground_state": {"method": "r²SCAN", "program": "dft", "energy_above_hull_meV_per_atom": 45, "magnetic_order": "antiferromagnetic"}, "notes_on_the_results": {"notes": ["The conductivity would be 7% higher without four-phonon scattering, and unchanged in the relaxation-time approximation.", "Our own correction for the longest sound waves, which phono3py's mesh samples poorly, gives 15% of the conductivity.", "The grains' walls are taken to scatter every phonon. The conductivity in grains includes 0.63 W/(m K) of tunnelling, which was calculated again with the walls' scattering added to the modes' widths. The values by axis within one grain include tunnelling.", "Tunnelling isn't calculated again for the mean values without four-phonon scattering and with one isotope of each element, but is held at 0.63 W/(m K).", "By the fitted force constants, the lowest optical mode at Γ is 137 cm⁻¹, moving the atoms mostly along c, with 74% of its kinetic energy on Ca and 25% on O (18% on O2); and the lowest mode of the waves that double the cell, at the zone-boundary point q = (0, 0, 1) ≡ (1, 0, 0), is 80 cm⁻¹, moving the atoms mostly along c, with 47% of its kinetic energy on Ca, 32% on Cu and 20% on O (18% on O2). A mode can be low because its atoms are heavy, so these shares needn't show which atom is held most loosely.", "A separate calculation of its harmonic spectrum, by frozen waves, found no imaginary mode at its own wavevectors."]}, "run_times": {"this_property": ["Drawing of randomly displaced supercells: 2 s on 4 vCPUs (AMD EPYC).", "r²SCAN single point, 82 runs (spin-polarised): from 21 s (54 atoms, 30 k-points) to 4.1 min (90 atoms, 60 k-points) on 16 vCPUs (AMD EPYC), summing to 1.8 h.", "phono3py and FourPhonon, phonon Boltzmann transport with three-phonon scattering and randomly sampled four-phonon processes, after a fit of force constants to given forces (18 atoms, 378 three-phonon q-points): 6.0 min on 16 vCPUs (AMD EPYC).", "Together these used 30 vCPU-hours."]}}